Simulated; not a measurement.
{"formula": "La4RuAg2", "space_group": "C2/m", "property": "orbital make-up of the electronic states", "method": {"name": "r²SCAN, with Löwdin's projections of the states", "program": "our DFT code", "known_error": "In our tests on 61 crystals, our DFT code and VASP agreed within 0.05 eV on a centre and 1 point on a share nine times in ten, but another choice of orbitals often changes a share by 10 to 60% of itself, and typically moves a centre by 0.1 eV, or by 0.3 for an early metal's d and 0.7 for a metal's p."}, "notes": ["Our DFT code projects the states on free atoms' orbitals, made orthogonal by Löwdin's method, and our own script averages over energy, so counts and shares are approximate.", "A shell's centre is the mean energy of the middle 80% of its filled states, over all its element's atoms, and its marks are the means around their 10% and 90% points. Its count includes its share of the bonds, so a formally empty shell has one too.", "Energies are from the Fermi level, and states are counted down to −12 eV, or −17 for La 5d. A shell may have gaps between its marks, so its centre is a mean and needn't be a level. Weight in a distant band can pull a mark far out, and the centre too.", "Densities of states are of both spins, and are converged to about 5%, except beside narrow peaks and in dips. Those at the Fermi level are averaged over about 0.1 eV, so beside a steep edge they take in its tail.", "The rest of the states lies in shells that aren't named, such as most elements' outer s, or in no orbital, as between the atoms. Most metals' empty p shells aren't projected on, so their neighbours' counts and shares take in part of that weight.", "The d shell of La is wide enough to take in part of the neighbours' states, so its weight in the filled states and at the Fermi level can be too high.", "The f shell of La is empty in the free atom, so its count is mixed in from other states, and its weight in the filled states and at the Fermi level depends much on the projection."], "values": {"filled_shells": {"La 5d": {"electrons_per_atom": 2.2, "centre_eV": -1.56, "lower_mark_eV": -3.9, "upper_mark_eV": -0.2}, "La 4f": {"electrons_per_atom": 0.2, "centre_eV": -1.59, "lower_mark_eV": -3.9, "upper_mark_eV": -0.2}, "Ru 4d": {"electrons_per_atom": 7.4, "centre_eV": -2.08, "lower_mark_eV": -2.7, "upper_mark_eV": -1.3}, "Ag 4d": {"electrons_per_atom": 9.7, "centre_eV": -5.23, "lower_mark_eV": -5.6, "upper_mark_eV": -4.8}}, "states_at_the_fermi_level_per_eV_per_atom": 0.85, "mean_states_per_eV_per_atom_in_ranges_from_the_fermi_level": {"−1.5 to 0 eV": 0.72, "−0.3 to 0 eV": 0.75, "0 to 0.3 eV": 1.01, "0 to 1.5 eV": 1.22}, "shares_at_the_fermi_level_percent": {"La 5d": 69, "La 4f": 6, "Ru 4d": 4, "Ag 4d": 1, "the rest": 19}, "states_at_the_fermi_level_per_eV_per_atom_of_its_element": {"La 5d": 1.04, "La 4f": 0.09, "Ru 4d": 0.25, "Ag 4d": 0.038}}, "structure": {"cell": {"a": 14.552, "b": 4.916, "c": 6.08, "beta": 105.56}, "sites": [["La", "4i", 0.1385, 0, 0.7791], ["La", "4i", 0.4152, 0, 0.7396], ["Ru", "2a", 0, 0, 0], ["Ag", "4i", 0.2276, 0, 0.3329]], "relaxed_in": "r²SCAN", "starting_structure": "a calculated one from the Alexandria database"}, "ground_state": {"method": "r²SCAN", "program": "our DFT code", "energy_above_hull_meV_per_atom": 60, "magnetic_order": "none"}, "notes_on_the_results": {"notes": ["Within 1.5 eV of the Fermi level the density of states, per eV and atom and averaged over about 0.1 eV, is highest (1.61) at the upper end of that range. Within 1.5 eV of the Fermi level it is lowest (0.57) at −1.05 eV."]}, "run_times": {"this_property": ["Our DFT code, r²SCAN single point with density of states (7 atoms, 384 k-points, 2,156-point k-mesh for the density of states): 37 s on 16 vCPUs (AMD EPYC)."]}}